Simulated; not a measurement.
{"step": "NH* + O* → OH* + N*", "face": "β-Mo₂N(001)", "about": "Part of a network of reactions for the thermal atomic layer deposition of Mo2N on itself. The slab was cut from the crystal at rev-vdW-DF2's lattice (a = 4.244, c = 7.987 Å), and is 10.3 Å thick, with its lowest 67% of atoms held and Mo and N outermost. In rev-vdW-DF2 it had the lowest surface energy of 12 endings with the film's own formula, of 8 low-index faces that aren't polar, each in its smallest cell. In rev-vdW-DF2's tests of this slab with Cl, CO and an adatom, a finer k-mesh than the energies' moved an energy of adsorption by up to 0.03 eV (1.3%), a wider cell (where the site was the same) by 0.01 eV (0.4%), and more held layers by 0.01 eV (0.6%), where the percentages are of those energies' mean size. In rev-vdW-DF2 3.5% of the bulk crystal's phonon modes are imaginary, down to 125i cm⁻¹, so it may distort, though this slab didn't. By that functional's static energies this ending would take up more N wherever the film is stable, so a lone fragment here binds to a face that would probably be partly covered. Vibrations are taken on a rigid slab, so by the reduced mass the stretch of a bond to one of its N, other than H's, can be a quarter or more too low. The film is taken to be this form of the crystal, though it may grow in another, or be amorphous.", "method": "Plane-wave PAW DFT in our DFT code. rev-vdW-DF2 made the structures and vibrations, from starts that learned potentials proposed, and r²SCAN+rVV10, optB88-vdW and RPBE are single points on those structures. optB88-vdW is close kin to rev-vdW-DF2, so their agreement shows little, and RPBE has no dispersion, so it binds large fragments too weakly. A star marks what is adsorbed. Each fragment is alone in its cell on a clean face, where a film that grows is crowded and rough. Energies are electronic, with no zero-point energy unless they say so. The slab is Mo72N36, with its lowest 72 atoms held, in a cell of 1.08 nm² by 25 Å, with a dipole correction. Its k-mesh is 2×2 shifted for structures and 3×3 shifted for energies, which are extrapolated from a Gaussian smearing of 0.2 eV. Each energy had a search for lower electronic states. rev-vdW-DF2's also tested for a magnet, and the other methods have spin only where it found one. Wavenumbers are with the slab held still, so by the reduced mass the stretch of a bond to one of its atoms is too low, by up to about half where that atom is much the lighter. Reactants and products are each at their lowest found, and apart, from runs that aren't among those timed here. Atoms count as bonded within 1.22 times the sum of their covalent radii plus 0.1 Å, and hollows of different stacking aren't told apart.", "search": "The learned potential PET-MAD began 18 scans and 40 guesses with the bonds half made, and refined the lowest, which it also tried at 24 other places. Another learned potential climbed from 32 copies of the lowest tops. DFT tried 2 of the lowest paths, and a lower one may exist. Moves between sites and conformers are taken to be faster than the step. One calculator jumped between all these structures, which is the likely cause of any warning on its trajectory's energy.", "known_errors": ["Against 15 barriers of small molecules on Ru, Rh, Ir and NiAl, derived from measurements (three are those of functionals that match molecular beams, one of them RPBE), the mean absolute error was 0.41 eV (46% of the mean size) in rev-vdW-DF2, 0.50 (55%) in r²SCAN+rVV10, 0.35 (39%) in optB88-vdW and 0.16 (18%) in RPBE. On average rev-vdW-DF2 put the 7 from the gas 0.56 eV (77%) too low, the 5 splittings on the surface 0.29 eV (31%) too low and the 3 recombinations 0.28 eV (22%) too high. In rev-vdW-DF2, 29 differences between them of over 0.2 eV (0.87 on average) were 58% off, and 86% had the right sign. So rev-vdW-DF2 missed our pass mark (0.2 eV and 25%, with differences under 50% off and 85% right in sign). RPBE met it. Trends between faces are barely tested. No measured case had a halogen, a precursor or a large ligand, or was on Mo or a silicide.", "A random 162 steps were searched again on PET-MAD alone, about three times as hard and from another seed. In rev-vdW-DF2 its top was over 0.1 eV lower (about 14% of a typical barrier) in 24, and that much higher in 11. Only 10 of the lower ones were converged saddles that lead to the products, and those were at most 0.5 eV lower.", "As a test of the program alone, VASP made r²SCAN+rVV10 single points on the same structures for 1099 steps of smaller fragments without spin. Its barriers differed from our DFT code's by a mean 0.004 eV (0.6% of their mean size), and by at most 0.03."], "outcome": "The top is a saddle that was converged on DFT's forces, with a negative curvature along its mode. DFT relaxations from its two sides gave the structures before and after it. Those could stop at 0.05 eV/Å, so either may be a shelf and no true minimum.", "top_above_the_reactants_eV": {"rev-vdW-DF2": 1.31, "r²SCAN+rVV10": 1.19, "optB88-vdW": 1.34, "RPBE": 1.28, "range": "0.15 eV, 12% of their mean size (0.15 eV without RPBE)"}, "reaction_energy_eV": {"rev-vdW-DF2": 0.29, "r²SCAN+rVV10": 0.25, "optB88-vdW": 0.32, "RPBE": 0.23, "range": "0.09 eV, 33% of their mean size (0.07 eV without RPBE)", "signs": "agree"}, "rates": {"about": "By transition-state theory, at kT/h over the highest in free energy of the top and the two sides, with no tunnelling, diffusion or count of equivalent paths. Where two fragments meet, a constant is per site, and is to be multiplied by both coverages. The adsorbate's atoms vibrate harmonically on a rigid slab, with imaginary modes and those under 50 cm⁻¹ raised to that, which understates the entropy of what is loosely bound.", "°C": [200, 300, 400], "forward": {"rev-vdW-DF2_zero_point_change_to_the_top_eV": -0.1, "rev-vdW-DF2_prefactor_over_the_top_at_300_°C_per_s": "3.7e+12", "log10_rate_constant_per_s": {"rev-vdW-DF2": [-0.3, 1.9, 3.5], "r²SCAN+rVV10": [0.9, 2.9, 4.4], "optB88-vdW": [-0.6, 1.7, 3.3], "RPBE": [0.0, 2.2, 3.7], "range": [1.5, 1.2, 1.1], "range_without_RPBE": [1.5, 1.2, 1.1]}}, "backward": {"rev-vdW-DF2_zero_point_change_to_the_top_eV": -0.09, "rev-vdW-DF2_prefactor_over_the_top_at_300_°C_per_s": "2.6e+12", "log10_rate_constant_per_s": {"rev-vdW-DF2": [2.6, 4.3, 5.5], "r²SCAN+rVV10": [3.4, 5.0, 6.1], "optB88-vdW": [2.6, 4.3, 5.5], "RPBE": [2.3, 4.0, 5.3], "range": [1.1, 1.0, 0.8], "range_without_RPBE": [0.8, 0.7, 0.6]}}}, "in_rev-vdW-DF2": {"apart": {"NH*": "N to 4 Mo", "O*": "O to 3 Mo", "N*": "N to 4 Mo", "OH*": "O to 2 Mo"}, "along_the_path": {"before": {"eV_against_the_top_on_the_structures_mesh": -0.19, "parting_N1–H2_Å": 1.04, "forming_H2–O3_Å": 1.7, "bonded": "N to 2 Mo; O to 2 Mo"}, "top": {"eV_against_the_top_on_the_structures_mesh": 0.0, "parting_N1–H2_Å": 1.28, "forming_H2–O3_Å": 1.17, "bonded": "N to 2 Mo; O to 2 Mo"}, "after": {"eV_against_the_top_on_the_structures_mesh": -0.05, "parting_N1–H2_Å": 1.58, "forming_H2–O3_Å": 1.02, "bonded": "N to 2 Mo; O to 2 Mo"}}, "at_the_top": {"bonds_to_the_slab_Å": {"N1–Mo(s)": [1.91, 1.99], "O3–Mo(s)": [2.06, 2.08]}, "own_bonds_Å": {"N1–H2": 1.28, "H2–O3": 1.17}, "bader_charge_e": -1.63, "bader_charges_e": {"N1": -1.11, "H2": 0.53, "O3": -1.05}, "work_function_eV": {"clean": 4.15, "with_it": 4.53}, "d_band_centre_of_the_bonded_atoms_when_clean_eV": -0.3, "largest_move_of_a_slab_atom_Å": 0.32, "wavenumbers_cm-1": "815i 270 301 356 509 600 745 1191 1328", "structure_Å": "N1 0.00 0.00 1.14; H2 1.24 0.01 1.48; O3 2.38 0.03 1.26; Mo(s) -0.38 -1.33 -0.18; Mo(s) -0.27 1.47 -0.17; Mo(s) 2.66 1.42 -0.26; Mo(s) 2.63 -1.39 -0.21"}}, "run_times": ["a search for a fragment's poses with the learned potential PET-MAD (110 atoms): 158 s on 16 vCPUs (AMD EPYC).", "a search for a step's saddles with the learned potential PET-MAD (111 atoms): 1,473 s on 16 vCPUs (AMD EPYC).", "rev-vdW-DF2 search for a saddle and its ends in our DFT code, with the learned potential PET-MAD choosing the steps (111 atoms): 1,494 s on 16 vCPUs (Intel Xeon).", "rev-vdW-DF2 relaxation of a slab in our DFT code (108 atoms): 56 s on 16 vCPUs (AMD EPYC).", "rev-vdW-DF2 single point on a slab in our DFT code, with a search for lower electronic states, 3 runs (108 to 111 atoms): 35 to 1,011 s each on 16 vCPUs (AMD EPYC, Intel Xeon).", "r²SCAN+rVV10 single point on a slab in our DFT code, with a search for lower electronic states, 2 runs (108 to 111 atoms): 332 to 628 s each on 16 vCPUs (Intel Xeon).", "optB88-vdW single point on a slab in our DFT code, with a search for lower electronic states, 2 runs (108 to 111 atoms): 231 to 247 s each on 16 vCPUs (Intel Xeon).", "RPBE single point on a slab in our DFT code, with a search for lower electronic states, 2 runs (108 to 111 atoms): 49 to 180 s each on 16 vCPUs (AMD EPYC, Intel Xeon).", "searches for saddles and their ends with a learned potential, and not DFT (111 atoms): 18 s on one shared H100.", "rev-vdW-DF2 force constants of an adsorbate by finite differences in our DFT code (111 atoms): 440 s on 16 vCPUs (Intel Xeon)."]}